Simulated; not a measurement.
{"fragment": "RuO(dmpd)", "formula": "RuC7H11O", "abbreviations": {"dmpd": "2,4-dimethylpentadienyl, C7H11"}, "face": "Ru(10-11)", "about": "Part of a network of reactions for the thermal atomic layer deposition of Ru on itself. The slab was cut from the crystal at rev-vdW-DF2's lattice (a = 2.711, c = 4.276 Å), and is 6.5 Å thick, with its lowest 50% of atoms held. In rev-vdW-DF2 its surface energy is 10% above that of the lowest face that was tried, (0001). In rev-vdW-DF2's tests of this slab with Cl, CO and an adatom, a finer k-mesh than the energies' moved an energy of adsorption by up to 0.02 eV (1.0%), a wider cell (where the site was the same) by 0.008 eV (0.4%), and more held layers by 0.09 eV (4.8%), where the percentages are of those energies' mean size.", "method": "Plane-wave PAW DFT. rev-vdW-DF2 made the structures and vibrations, from starts that learned potentials proposed, and r²SCAN+rVV10, optB88-vdW and RPBE are single points on those structures. optB88-vdW is close kin to rev-vdW-DF2, so their agreement shows little, and RPBE has no dispersion, so it binds large fragments too weakly. A star marks what is adsorbed. Each fragment is alone in its cell on a clean face, where a film that grows is crowded and rough. Energies are electronic, with no zero-point energy unless they say so. The slab is Ru56, with its lowest 28 atoms held, in a cell of 0.93 nm² by 25 Å, with a dipole correction. Its k-mesh is 2×2 shifted for structures and 3×3 for energies, which are extrapolated from a Gaussian smearing of 0.2 eV. Each energy had a search for lower electronic states. rev-vdW-DF2's also tested for a magnet, and the other methods have spin only where it found one. Free molecules and solids were relaxed in rev-vdW-DF2 too, in cells and meshes of their own, and each method has one cutoff for them and the slab. Atoms count as bonded within 1.22 times the sum of their covalent radii plus 0.1 Å, and hollows of different stacking aren't told apart. Wavenumbers are with the slab held still, so by the reduced mass the stretch of a bond to one of its atoms is too low, by up to about half where that atom is much the lighter.", "search": "The learned potential PET-MAD relaxed 112 starts, which were made by docking it at random sites. It then tried 96 changes to the lowest. Another learned potential relaxed 144 more starts. DFT relaxed 5 of the proposed structures.", "known_errors": ["Against 9 binding energies of H, O and small molecules on Ru, Rh and Ir, derived from measurements, the mean absolute error was 0.33 eV (29% of the mean size) in rev-vdW-DF2, 0.49 (43%) in r²SCAN+rVV10, 0.33 (29%) in optB88-vdW and 0.29 (25%) in RPBE. In rev-vdW-DF2, all of them were too strong. RPBE's error is mostly that of NH₃ and two alkanes, which it binds too weakly or not at all. In rev-vdW-DF2, 7 differences between them of over 0.2 eV (0.61 on average) were 25% off, and 100% had the right sign. So rev-vdW-DF2 missed our pass mark (0.2 eV and 25%, with differences under 50% off and 85% right in sign). Trends between faces are barely tested. No measured case had a halogen, a precursor or a large ligand, or was on Mo or a compound.", "In all 26 whole reactions that were checked against tabulated enthalpies (of metal halides, carbonyls and RuO₄), all four methods put the way from the gaseous precursor to the film too far uphill, by a mean 1.6 to 1.9 eV a molecule (47% to 57% of the mean size). Their spread doesn't show this error, and how it's shared among the steps is unknown.", "A random 75 early fragments were searched again, about three times as hard and from another seed. In rev-vdW-DF2 that found a state over 0.1 eV lower (3% of a mean formation energy) in 6 of them, by at most 0.8 eV. The larger ones among them had had about 50 to 65 starts on PET-MAD, where later ones have 112."], "first_starts_that_became_something_else_on_PET-MAD": {"Ru(dmpd)* + O*": 8, "RuO(CH3C(CH)CHC(CH2)CH3)* + H*": 2, "RuH(CH3C(CH)CHC(CH2)CH3)* + O*": 1}, "formation_energy_eV": {"reaction": "Ru(solid) + 7 CH4(g) + H2O(g) → RuO(dmpd)* + 9.5 H2(g)", "rev-vdW-DF2": 4.39, "r²SCAN+rVV10": 4.79, "optB88-vdW": 4.31, "RPBE": 7.35, "range": "3.04 eV, 58% of their mean size (0.48 eV without RPBE)", "signs": "agree"}, "in_rev-vdW-DF2": {"bonded": "Ru to 4 Ru; C to 2 Ru; C to 1 Ru; O to 3 Ru", "bonds_to_the_slab_Å": {"Ru1–Ru(s)": [2.5, 2.56, 2.62, 2.66], "C2–Ru(s)": [2.2, 2.36], "C5–Ru(s)": [2.17], "O20–Ru(s)": [2.05, 2.09, 2.25]}, "own_bonds_Å": {"C2–C5": 1.46, "C5–C6": 1.52, "Ru1–C10": 2.25, "C5–C10": 1.48, "Ru1–C12": 2.24, "C10–C12": 1.43, "Ru1–C13": 2.15, "C12–C13": 1.42, "C12–C16": 1.5, "Ru1–O20": 2.13}, "bader_charge_e": -0.89, "bader_charges_e": {"Ru1": 0.4, "C2": -0.24, "C5": -0.07, "C6": 0.03, "C10": -0.13, "C12": -0.05, "C13": -0.16, "C16": 0.03, "O20": -0.9}, "work_function_eV": {"clean": 5.2, "with_it": 4.1}, "d_band_centre_of_the_bonded_atoms_when_clean_eV": -1.38, "largest_move_of_a_slab_atom_Å": 0.13, "wavenumbers_cm-1": "63 79 97 130 152 170 179 203 214 239 256 263 289 293 336 349 382 425 459 472 502 523 577 664 704 746 804 852 873 942 975 985 999 1008 1020 1048 1175 1241 1271 1328 1334 1357 1359 1394 1413 1430 1439 1441 1456 2581 2893 2913 2915 2969 2978 2997 3008 3011 3015 3098", "poses_and_their_eV_above_it_on_the_structures_mesh": [["Ru to 4 Ru; C to 2 Ru; C to 1 Ru; O to 3 Ru", 0.0], ["Ru to 4 Ru; C to 2 Ru; C to 1 Ru; O to 2 Ru", 0.07], ["Ru to 4 Ru; C to 2 Ru; C to 1 Ru (×2); O to 2 Ru", 0.19], ["Ru to 4 Ru; C to 1 Ru (×2); C to 2 Ru; O to 2 Ru", 0.29], ["Ru to 4 Ru; C to 1 Ru (×2); O to 2 Ru", 0.31]], "structure_Å": "Ru1 0.00 0.00 1.66; C2 3.99 1.32 1.82; H3 5.05 1.44 2.08; H4 3.40 2.26 2.04; C5 3.36 0.08 2.27; C6 4.29 -0.90 2.99; H7 5.33 -0.72 2.69; H8 4.20 -0.76 4.08; H9 4.06 -1.95 2.76; C10 1.96 0.17 2.74; H11 1.66 1.21 2.99; C12 1.17 -0.84 3.37; C13 -0.12 -0.40 3.77; H14 -0.26 0.62 4.16; H15 -0.86 -1.14 4.09; C16 1.51 -2.30 3.41; H17 0.60 -2.90 3.51; H18 2.03 -2.64 2.50; H19 2.16 -2.52 4.28; O20 -2.11 0.08 1.41; Ru(s) 1.22 1.39 -0.26; Ru(s) 1.23 -1.31 -0.26; Ru(s) -1.38 1.44 0.06; Ru(s) -1.39 -1.38 0.10; Ru(s) 3.47 2.77 0.03; Ru(s) 3.53 0.02 0.11; Ru(s) -3.59 0.03 -0.28"}, "run_times": ["a search for a fragment's poses with the learned potential PET-MAD (76 atoms): 882 s on 16 vCPUs (Intel Xeon).", "relaxations with a learned potential, and not DFT (76 atoms): 29 s on one shared H100.", "rev-vdW-DF2 relaxation of a slab, 6 runs (56 to 76 atoms): 27 to 643 s each on 16 vCPUs (AMD EPYC, Intel Xeon).", "rev-vdW-DF2 single point on a slab, with a search for lower electronic states, 4 runs (56 to 76 atoms): 19 to 512 s each on 16 vCPUs (AMD EPYC, Intel Xeon).", "r²SCAN+rVV10 single point on a slab, with a search for lower electronic states, 2 runs (56 to 76 atoms): 107 to 313 s each on 16 vCPUs (AMD EPYC, Intel Xeon).", "optB88-vdW single point on a slab, with a search for lower electronic states, 2 runs (56 to 76 atoms): 68 to 154 s each on 16 vCPUs (Intel Xeon).", "RPBE single point on a slab, with a search for lower electronic states, 2 runs (56 to 76 atoms): 29 to 43 s each on 16 vCPUs (AMD EPYC).", "rev-vdW-DF2 force constants of an adsorbate by finite differences in the DFT code, 4 runs (76 atoms): 429 to 2,126 s each on 16 vCPUs (AMD EPYC, Intel Xeon)."]}